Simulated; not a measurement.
{"formula": "CuZnGaSe3", "space_group": "Cm", "property": "point defect", "of": {"defect": "Mg on Cu's site"}, "method": {"name": "HSE06 supercell at one k-point, with the atoms held where r²SCAN left them after a search in PBEsol, and corrected for its size", "program": "VASP 6.6.1, with our DFT code for the band gap and the permittivities, and pydefect 0.10.1 for the correction", "known_error": "Twenty donors' levels were 0.13 eV from measured ones on average, but the eight deeper than 0.1 eV were 0.3 off and the worst 1.2."}, "notes": ["Charges from +1 to −1 were calculated, in a supercell of 48 atoms whose images lie 9.7 Å apart. There, at one mean-value k-point, away from Γ, VASP relaxed nine defect structures with PBEsol, and then, with r²SCAN, the best at each charge that the defect held. A relaxation stops, often at its first step in the second functional, once it is predicted to gain under 4 meV more in the first or 8 meV in the second, and that gain is counted. One that runs out of steps may have up to 50 meV left. The size correction (after Kumagai and Oba) uses a static permittivity of 10.3 to 10.9 by axis, from our DFT code's perturbation theory with r²SCAN. That functional gives this crystal a direct gap of only 0.43 eV, so the permittivity is a rough one, from a coarse k-mesh that avoids the points of high symmetry.", "Only the nearest neighbours are listed, so longer bonds may be left out.", "A shallow level's depth isn't the hybrid's own, since the model takes its mass and permittivity from the study in r²SCAN.", "The remaining notes are on the crystal's structure and ground state.", "r²SCAN puts Cu's and Ag's filled d levels too high, so such a compound's gap is typically 0.6 to 1.1 eV too narrow, and can close."], "caution": "Some of these results are doubtful; see the notes after them.", "values": {"host_band_gap_eV": 1.19, "stable_charges": [1, 0], "transition_levels": [{"charges": "+1/0", "above_valence_band_eV": 1.18, "below_conduction_band_eV": 0.01, "kind": "shallow donor"}]}, "structure": {"cell": {"a": 13.153, "b": 3.971, "c": 5.63, "beta": 115.33}, "sites": [["Cu", "2a", 0, 0, 0], ["Zn", "2a", 0.3358, 0, 0.3422], ["Ga", "2a", 0.6635, 0, 0.6838], ["Se", "2a", 0.1636, 0, 0.4212], ["Se", "2a", 0.4996, 0, 0.763], ["Se", "2a", 0.8347, 0, 0.0857]], "relaxed_in": "r²SCAN", "starting_structure": "a calculated one from the Materials Project"}, "ground_state": {"method": "r²SCAN", "program": "our DFT code", "energy_above_hull_meV_per_atom": 15, "magnetic_order": "none"}, "notes_on_the_results": {"notes": ["VASP then ran HSE06 on two of the defect's structures and on the perfect cell, with the atoms held. Those are the states that were stable in r²SCAN or might become so, and the hybrid hasn't tested any other charge. The valence-band top is the perfect cell's highest level, moved by r²SCAN's step from its k-point to the true top, and the gap of 1.2 eV is HSE06's by our DFT code.", "As the Fermi level rises through the gap, the defect's charge goes from +1 to 0. (+1/0) is shallow: no deeper state of its electron was found, and a hydrogen-like model with a calculated band mass of 0.12 free-electron masses binds it by roughly 0.014 eV. No negative state was found to be stable in the gap.", "Counting from the valence-band top, the study from r²SCAN's energies, in the same gap, has (+1/0) shallow, about 0.014 eV from the conduction-band bottom by a hydrogen-like model.", "At a charge of +1, it has 4 Se at 2.51 to 2.56 Å, where Cu had 4 Se at 2.39 to 2.43 Å.", "In HSE06 some of the charge is in a band at a charge of 0, so that state is left out.", "At a charge of −1 the extra electrons spread widely from each of the search's usual starting structures that settled in PBEsol, whose conduction band lies too low. So three distorted starting structures were relaxed again at a k-point where that band lies 0.19 eV higher. The lowest structure that kept those electrons localised was relaxed in r²SCAN at the usual k-point, and kept them there too.", "These further numbers aren't settled. A state at a charge of 0 isn't counted, since some of the charge is in a band. If it is counted, then by HSE06's own states, at +1 and 0, (+1/0) lies 1.01 eV inside the conduction band. The energy of so spread an electron depends on the cell. At its one k-point, the perfect crystal's lowest empty level lies 1.27 eV above the conduction-band bottom, and the electron gains up to 0.12 eV by exchange with itself."]}, "run_times": {"this_property": ["Our DFT code, r²SCAN single point (6 atoms, 64 k-points): 9 s on 4 vCPUs (AMD EPYC).", "Our DFT code, HSE06 single point with band energies (6 atoms, 135 k-points, bands at 3 k-points): 2.0 min on 16 vCPUs (AMD EPYC).", "Our DFT code, r²SCAN single point with band energies (6 atoms, 135 k-points, bands at 4 k-points): 13 s on 4 vCPUs (AMD EPYC).", "Our DFT code, r²SCAN DFPT permittivity and Born charges with their ground state (6 atoms, 72 k-points): 1.7 min on 16 vCPUs (AMD EPYC).", "Our DFT code, r²SCAN DFPT Γ-point phonons with their ground state (6 atoms, 72 k-points): 6.8 min on 16 vCPUs (AMD EPYC).", "pydefect, finite-size charge corrections, 13 runs: 2 to 4 s each on 4 vCPUs, summing to 39 s.", "Its runs, timed or not, include those on the perfect crystal, and the semilocal search for the defect's structures."]}}